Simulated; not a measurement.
{"formula": "Ti4RhIn3", "space_group": "P4/mmm", "property": "relaxed structure and formation energy", "method": {"name": "r²SCAN", "program": "dft", "known_error": "On alloys and other crystals with few anions or none in our tests, it missed measured formation enthalpies by 0.05 eV per atom and volumes by 1.5% on average. Its competing phases and elements may have used any of our builds. Put on one zero, their energies agreed within 0.13 meV per atom in nine of ten, but about one magnetic run in fifty ended in another state."}, "notes": ["A learned potential took the relaxation's first steps, and DFT finished it. No distortion of lower symmetry was looked for, except any that an order of spins or orbitals brings, so the crystal may be unstable against one.", "The hull is built from a list of measured and predicted phases of these elements, in the same method. Most of those were relaxed by a learned potential and then loosely by DFT, which in a few left the potential's cell as it was.", "In our tests the cohesive energies of 22 transition metals missed by 0.4 eV per atom on average, and a compound carries its elements' errors in proportion.", "The states at the Fermi level are averaged over about 0.1 eV.", "A label such as Ti1 counts that element's sites, in the structure's order.", "The formation energy is relative to ω-Ti (lower in r²SCAN than its usual form), fcc Rh and tetragonal In.", "Our list of phases has no other structure of this formula, so none was compared.", "r²SCAN can give a metal moments that are too large, or that the real one lacks, and can choose the wrong order."], "values": {"formation_energy_eV_per_atom": -0.384, "energy_above_hull_meV_per_atom": 33, "cohesive_energy_eV_per_atom": 4.31, "band_gap_eV": 0.0, "states_at_fermi_level_per_eV_per_atom": 0.81, "unenhanced_sommerfeld_coefficient_mJ_per_K2_per_mol_of_atoms": 1.9, "density_g_per_cm3": 7.37, "volume_Å3_per_atom": 18.0, "magnetic_order": "antiferromagnetic", "kind_of_order_is_decided_in_this_method": true, "net_moment_μB_per_formula_unit": 0.0, "dimensions_of_bonding": 3, "is_polar": false, "nearest_neighbours_Å": {"Ti–Rh": 2.69, "In–In": 2.95, "Ti–Ti": 2.95}, "neighbours": {"Ti1": "4 Rh at 2.69 Å, 5 Ti (4 at 2.95 and 1 at 3.39 Å) and 4 In at 3.07 Å", "Ti2": "4 Ti at 2.95 Å and 8 In (4 at 3.00 and 4 at 3.02 Å) [cuboctahedron]", "Rh": "8 Ti at 2.69 Å and 4 Rh at 2.95 Å [cuboctahedron]", "In1": "4 In at 2.95 Å and 8 Ti at 3.00 Å [cuboctahedron]", "In2": "4 In at 2.95 Å and 8 Ti (4 at 3.02 and 4 at 3.07 Å) [cuboctahedron]"}, "shortest_distances_of_other_pairs_Å": {"Rh–In": 3.95}, "lowest_mixture_of_other_formulas": [{"formula": "Ti5Rh2In4", "space_group": "Pbam", "share_of_atoms": 0.458, "formation_energy_eV_per_atom": -0.49, "structure_is_by_analogy": true}, {"formula": "TiIn", "space_group": "P4/mmm", "share_of_atoms": 0.417, "formation_energy_eV_per_atom": -0.263, "structure_is_from": "the Materials Project"}, {"formula": "Ti2Rh", "space_group": "I4/mmm", "share_of_atoms": 0.125, "formation_energy_eV_per_atom": -0.667, "structure_is_from": "the Materials Project"}], "energy_above_that_mixture_meV_per_atom": 33}, "structure": {"cell": {"a": 2.947, "c": 16.579}, "sites": [["Ti", "2g", 0, 0, 0.1023], ["Ti", "2g", 0, 0, 0.3699], ["Rh", "1c", 0.5, 0.5, 0], ["In", "1d", 0.5, 0.5, 0.5], ["In", "2h", 0.5, 0.5, 0.238]], "relaxed_in": "r²SCAN", "before_relaxation": {"source": "a calculated one from the Alexandria database", "space_group": "P4/mmm", "cell": {"a": 2.965, "c": 16.507}, "sites": [["Ti", "2g", 0, 0, 0.103], ["Ti", "2g", 0, 0, 0.3702], ["Rh", "1c", 0.5, 0.5, 0], ["In", "1d", 0.5, 0.5, 0.5], ["In", "2h", 0.5, 0.5, 0.2379]]}}, "run_times": {"relaxation_and_ground_state": ["The learned potential PET-MAD, first guess at the structure, which DFT may not use (8 atoms): 13 s on 4 vCPUs (AMD EPYC).", "r²SCAN single point, 8 runs (8 atoms): from 10 s (64 k-points, spin-polarised) to 60 s (576 k-points, spin-polarised) on 4 vCPUs (AMD EPYC), summing to 3.1 min.", "r²SCAN single point, 6 runs (16 atoms, spin-polarised, light settings): from 14 s (196 k-points) to 37 s (200 k-points) on 16 vCPUs (AMD EPYC), summing to 2.6 min.", "r²SCAN relaxation, 3 runs (8 atoms, spin-polarised): from 15 s (324 k-points, 5 steps) to 31 s (576 k-points, 5 steps) on 16 vCPUs (AMD EPYC), summing to 63 s.", "r²SCAN single point, 4 runs (16 atoms, spin-polarised, light settings): from 28 s (196 k-points) to 34 s (200 k-points) on 16 vCPUs (AMD EPYC), summing to 2.1 min.", "r²SCAN single point with band energies (8 atoms, 576 k-points, bands at 169 k-points, spin-polarised): 25 s on 16 vCPUs (AMD EPYC).", "Together these used 1.9 vCPU-hours."]}}